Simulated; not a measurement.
{"formula": "MnPd2Au5", "space_group": "Pbam", "property": "Bader charges", "method": {"name": "r²SCAN, with Bader's analysis of the density", "program": "our DFT code", "known_error": "In our tests on over 100 crystals, our DFT code's and VASP's mean charges of an element differed by 0.01 e in the median, and by about 0.3 e at most, in perchlorates, where our DFT code's match a calculation with all the electrons."}, "notes": ["Sites are numbered by element in the order of the structure's list, and are given only where an element's atoms differ by 0.05 e or more.", "A Bader charge is not an oxidation state: in a salt it's usually smaller, and in an alloy it also counts how the atoms share the space.", "Our own script averages the atoms' charges, and gives any maximum of the density on a bond between two like atoms of a non-metal or metalloid to those atoms.", "Electrons between the atoms, as in an electride, count as an atom's unless the density has a maximum there.", "The values leave out spin–orbit coupling.", "The remaining notes are on the crystal's structure and ground state.", "r²SCAN can give a metal moments that are too large, or that the real one lacks, and can choose the wrong order."], "values": {"mean_charges_e": {"Mn": 1.08, "Pd": -0.05, "Au": -0.2}, "charges_of_unlike_sites_e": {"Au1": -0.23, "Au2": -0.15, "Au3": -0.23}, "mean_basin_volumes_Å3": {"Mn": 10.9, "Pd": 15.8, "Au": 18.0}}, "structure": {"cell": {"a": 5.734, "b": 11.454, "c": 4.033}, "sites": [["Mn", "2a", 0, 0, 0], ["Pd", "4h", 0.2488, 0.1221, 0.5], ["Au", "2c", 0, 0.5, 0], ["Au", "4g", 0.0034, 0.2451, 0], ["Au", "4h", 0.2463, 0.8772, 0.5]], "relaxed_in": "r²SCAN", "starting_structure": "a calculated one from the Open Quantum Materials Database"}, "ground_state": {"method": "r²SCAN", "program": "our DFT code", "energy_above_hull_meV_per_atom": 0, "magnetic_order": "antiferromagnetic"}, "run_times": {"this_property": ["Our DFT code, r²SCAN single point with Bader charges (16 atoms, 324 k-points, spin-polarised): 74 s on 16 vCPUs (AMD EPYC)."]}}